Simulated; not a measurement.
{"material": "amorphous SiO₂/largely crystalline HfO₂ with an oxide layer of 75% La and 25% Hg", "family": "dipole layers between amorphous silica and largely crystalline hafnia", "design": {"dopant": "La", "codopant": "Hg", "share": 25}, "added_cations_1e14_per_cm2": {"Hg": 1.81, "La": 5.44}, "method": "Learned potentials made this structure. NEP89 quenched the two films, and PET-MAD relaxed them, and then, with every mass set to 25 u, melted the middle of the stack at 5000 K, held it at 3200 K for 4.5 ps, cooled it to 1400 K in 9 ps and then to 100 K, and relaxed it. r²SCAN at 500 eV (PAW, Γ point, dipole correction) then relaxed it for up to 12 steps, towards 0.12 eV/Å. Atoms tagged 0 stayed where the potentials put them, and those tagged 2 moved as one body. The undoped stacks' and crystalline oxides' values were calculated beforehand in the DFT code, with the same PAW files. A threshold shift is the vacuum step of a blank, which is the same stack with a layer of HfO₂, less this stack's.", "check_against_measurements": "This method missed its check: for six elements, differences between mean shifts were 0.32 V off, where 0.25 was allowed and predicting no change gives 0.44. That supports a large change's direction, and not its size. The other quantities are unchecked. No measured shift was compared for Hg.", "limits": "There is no silicon channel, gate metal or fixed charge, and the layer was put at the interface by hand. The potentials have no explicit long-range electrostatics. PET-MAD's energies favour large dipoles more than r²SCAN's do, so it probably exaggerates differences between layers. The slab's free faces can set its gap. The melt's height is fixed by an assumed volume for each oxide, which the added thickness mostly repeats.", "note": "This is one small glass. Its step scatters from glass to glass by 0.6 to 1.2 V, depending on the layer, so only the mean of many is a prediction. A state's shares are as the DFT code divides it among the atoms, and another division would give other shares.", "zero_of_the_shifts": "The blank only adds HfO₂ to HfO₂, which should shift nothing, yet its vacuum step lies 0.26 ± 0.05 V from that of the stack with no layer, for an unknown cause. So the zero of these shifts is unsure by about that much, and those from the blank were mostly more negative than the measured ones.", "threshold_shift_of_all_cells_V": {"mean": -0.756, "standard_error": 0.068, "cells": 102, "mean_from_the_stack_with_no_layer": -0.483}, "r2SCAN": {"vacuum_step_hafnia_less_silica_eV": -1.129, "slab_gap_eV": 2.99, "highest_filled_state_shares": {"Si": 0.0, "O": 0.94, "Hf": 0.05, "La": 0.02, "Hg": 0.0}, "lowest_empty_state_shares": {"Si": 0.03, "O": 0.51, "Hf": 0.03, "La": 0.07, "Hg": 0.37}, "threshold_shift_V": -0.119, "largest_force_left_eV_per_angstrom": 0.273, "dopants": {"Hg": {"effective_coordination_number": 2.2, "oxygen_bond_angstrom": 2.053, "share_of_its_oxygens_on_Si": 0.5, "share_of_its_oxygens_on_Hf": 0.25}, "La": {"effective_coordination_number": 5.39, "oxygen_bond_angstrom": 2.41, "share_of_its_oxygens_on_Si": 0.37, "share_of_its_oxygens_on_Hf": 0.67}}, "Si_O_Si_bridges": 42, "oxygens_on_one_Si": 12, "O_O_bonds": 0}, "structure_from_the_learned_potentials": {"cell_angstrom": [10.5, 10.5, 29.0], "elements": "Si O O O O O O Si O Si O O Si O Si Si O O O O O O O Si O Si Si Si O Si O O Si O Si O O O Si Si O O O O O O Si Si O O O O O O Si Si O O O O O Si Si O O O O Si O Si O Si Hf O O Hf O O Hf Hf Hf O O Hf O O Hf O O O O O O Hf Hf O O Hf O O O O O O O O Hf O O Hf O O Hf Hf O O Hf O O O O O O Hf O Hf O O O Hf O O O Hf Hf Hf Hf O O O O O Hf Hf O O La O La O O La La La La O O O O O Hg O Hg", "tags": "1110101010101110100110010101011000111110100101100001110011010011010000012111122211122211212122121112111211122212212212112221211112122121212122221111111111111111111", "positions_angstrom": [[6.036, 2.674, 12.855], [2.491, 9.166, 11.842], [4.282, 7.002, 16.586], [4.388, 4.452, 5.909], [2.137, 6.601, 11.059], [7.135, 4.186, 5.842], [0.212, 0.929, 10.919], [8.097, 5.47, 6.218], [4.875, 2.462, 11.746], [2.338, 1.19, 5.654], [6.284, 1.39, 9.648], [5.652, 2.505, 7.287], [5.619, 7.376, 9.486], [7.096, 6.701, 9.523], [9.069, 4.735, 11.247], [0.326, 8.301, 8.278], [8.092, 7.982, 11.563], [5.387, 7.601, 7.887], [7.51, 8.94, 6.82], [7.394, 2.369, 11.983], [1.037, 7.546, 16.225], [2.685, 3.723, 7.621], [7.8, 0.941, 7.411], [10.283, 2.248, 10.167], [9.202, 10.196, 5.265], [7.558, 1.433, 10.651], [0.176, 9.542, 5.596], [0.932, 6.048, 16.824], [9.549, 5.746, 5.517], [3.331, 2.604, 11.18], [9.679, 6.074, 10.557], [5.148, 8.707, 5.625], [6.307, 1.23, 8.058], [0.181, 9.492, 7.21], [1.723, 8.131, 10.883], [3.103, 4.204, 11.029], [9.449, 8.293, 9.153], [4.57, 6.417, 10.282], [7.351, 5.223, 8.935], [5.132, 10.328, 5.881], [8.784, 5.105, 12.818], [1.743, 5.409, 5.681], [5.978, 4.854, 8.123], [10.069, 5.888, 17.727], [0.517, 6.892, 7.488], [3.239, 2.006, 9.635], [3.496, 5.757, 11.369], [0.481, 6.482, 5.914], [0.49, 7.967, 5.129], [2.345, 2.781, 5.196], [3.814, 0.568, 5.336], [5.83, 8.76, 10.331], [1.578, 8.51, 9.304], [10.14, 3.535, 11.186], [2.765, 4.144, 6.051], [6.256, 7.944, 6.556], [7.786, 4.389, 10.261], [6.053, 9.121, 12.938], [8.501, 5.274, 7.793], [7.713, 10.438, 11.255], [6.557, 0.323, 5.218], [7.849, 10.387, 6.149], [6.868, 9.078, 11.567], [0.151, 8.258, 11.448], [1.267, 0.123, 5.024], [0.781, 2.646, 8.981], [5.297, 0.058, 7.507], [2.272, 2.344, 8.367], [1.971, 1.234, 7.237], [5.749, 4.013, 6.733], [7.004, 6.656, 5.938], [9.358, 7.643, 10.616], [10.02, 2.215, 23.541], [4.489, 9.38, 18.172], [7.19, 3.935, 20.331], [0.865, 5.653, 19.833], [10.03, 7.25, 19.948], [3.622, 3.964, 23.968], [2.18, 7.462, 22.446], [4.771, 5.712, 23.534], [3.16, 0.426, 18.732], [8.652, 8.102, 16.554], [4.724, 7.276, 19.627], [10.018, 5.714, 23.549], [6.02, 5.713, 21.949], [6.062, 0.462, 23.915], [5.724, 2.305, 19.72], [1.417, 4.898, 15.796], [8.871, 7.465, 23.976], [4.306, 10.322, 15.412], [8.874, 0.471, 23.976], [1.692, 0.431, 20.305], [8.872, 3.963, 23.971], [4.769, 9.21, 23.539], [0.675, 9.015, 19.889], [0.77, 9.208, 21.964], [7.071, 9.051, 18.294], [10.318, 9.206, 15.998], [9.608, 0.468, 16.622], [0.813, 3.966, 23.914], [7.23, 7.554, 20.335], [6.801, 0.347, 16.434], [9.743, 8.796, 14.119], [3.298, 9.211, 22.152], [10.094, 4.126, 19.791], [5.796, 1.528, 13.966], [3.343, 7.617, 18.234], [8.55, 2.215, 22.152], [0.814, 0.464, 23.914], [7.436, 7.464, 22.442], [1.997, 3.972, 20.355], [3.622, 7.462, 23.966], [10.021, 9.214, 23.551], [5.968, 5.62, 19.845], [8.549, 9.216, 22.165], [3.294, 5.713, 22.15], [0.696, 2.372, 19.856], [0.777, 2.213, 21.958], [7.218, 5.944, 18.259], [7.134, 0.389, 20.167], [0.768, 5.717, 21.962], [3.301, 2.211, 22.157], [6.063, 3.969, 23.914], [8.194, 0.448, 18.1], [3.623, 0.46, 23.97], [5.824, 9.254, 19.87], [9.576, 9.424, 18.787], [9.442, 3.335, 15.929], [4.831, 4.079, 19.41], [7.436, 0.465, 22.448], [2.052, 7.477, 20.278], [8.548, 5.716, 22.161], [6.062, 7.459, 23.91], [8.531, 7.535, 18.561], [7.433, 3.966, 22.442], [5.119, 1.481, 16.022], [4.769, 2.212, 23.546], [6.995, 2.205, 18.167], [6.023, 2.219, 21.964], [4.526, 0.515, 20.195], [0.812, 7.465, 23.924], [6.023, 9.208, 21.957], [2.184, 3.962, 22.441], [2.186, 0.461, 22.443], [1.941, 9.227, 18.283], [2.031, 5.971, 18.098], [4.122, 10.461, 13.095], [1.746, 1.9, 18.157], [1.018, 2.224, 16.016], [3.704, 2.881, 15.453], [2.546, 1.684, 12.25], [8.538, 3.922, 18.167], [0.544, 10.395, 12.754], [3.737, 5.103, 15.061], [6.107, 8.735, 16.163], [1.141, 0.103, 14.984], [8.754, 1.933, 9.712], [6.164, 4.07, 13.689], [3.871, 5.862, 12.921], [9.525, 1.74, 19.007], [9.274, 6.902, 13.64], [4.47, 1.704, 17.921], [7.909, 3.731, 14.749]]}, "structure_after_r2SCAN": {"cell_angstrom": [10.5, 10.5, 29.0], "elements": "Si O O O O O O Si O Si O O Si O Si Si O O O O O O O Si O Si Si Si O Si O O Si O Si O O O Si Si O O O O O O Si Si O O O O O O Si Si O O O O O Si Si O O O O Si O Si O Si Hf O O Hf O O Hf Hf Hf O O Hf O O Hf O O O O O O Hf Hf O O Hf O O O O O O O O Hf O O Hf O O Hf Hf O O Hf O O O O O O Hf O Hf O O O Hf O O O Hf Hf Hf Hf O O O O O Hf Hf O O La O La O O La La La La O O O O O Hg O Hg", "tags": "1110101010101110100110010101011000111110100101100001110011010011010000012111122211122211212122121112111211122212212212112221211112122121212122221111111111111111111", "positions_angstrom": [[6.111, 2.574, 12.68], [2.419, 9.294, 11.744], [5.094, 6.92, 16.168], [4.388, 4.452, 5.909], [2.146, 6.694, 11.168], [7.135, 4.186, 5.842], [0.543, 0.912, 10.759], [8.097, 5.47, 6.218], [4.994, 2.908, 11.579], [2.338, 1.19, 5.654], [6.327, 1.314, 9.652], [5.652, 2.505, 7.287], [5.58, 7.333, 9.482], [7.055, 6.649, 9.563], [9.147, 4.679, 11.172], [0.326, 8.301, 8.278], [8.113, 7.85, 11.582], [5.387, 7.601, 7.887], [7.51, 8.94, 6.82], [7.511, 2.274, 11.893], [1.79, 7.372, 15.718], [2.685, 3.723, 7.621], [7.8, 0.941, 7.411], [10.373, 2.172, 10.09], [9.202, 10.196, 5.265], [7.626, 1.269, 10.619], [0.176, 9.542, 5.596], [1.673, 5.915, 16.37], [9.549, 5.746, 5.517], [3.395, 2.691, 11.194], [9.74, 6.035, 10.498], [5.148, 8.707, 5.625], [6.307, 1.23, 8.058], [0.181, 9.492, 7.21], [1.69, 8.192, 10.857], [2.907, 4.245, 11.025], [9.424, 8.253, 9.116], [4.442, 6.352, 10.076], [7.354, 5.199, 8.934], [5.132, 10.328, 5.881], [8.879, 5.056, 12.741], [1.743, 5.409, 5.681], [5.978, 4.854, 8.123], [10.845, 5.759, 17.312], [0.517, 6.892, 7.488], [3.216, 2.045, 9.665], [3.47, 5.761, 11.27], [0.481, 6.482, 5.914], [0.49, 7.967, 5.129], [2.345, 2.781, 5.196], [3.814, 0.568, 5.336], [5.772, 8.628, 10.486], [1.604, 8.494, 9.26], [10.165, 3.429, 11.139], [2.765, 4.144, 6.051], [6.256, 7.944, 6.556], [7.853, 4.321, 10.204], [6.204, 8.918, 13.122], [8.501, 5.274, 7.793], [7.704, 10.298, 11.292], [6.557, 0.323, 5.218], [7.849, 10.387, 6.149], [6.881, 8.923, 11.669], [0.117, 8.314, 11.356], [1.267, 0.123, 5.024], [0.75, 2.699, 8.867], [5.297, 0.058, 7.507], [2.272, 2.344, 8.367], [1.971, 1.234, 7.237], [5.749, 4.013, 6.733], [7.004, 6.656, 5.938], [9.36, 7.597, 10.583], [10.867, 2.061, 23.042], [5.337, 9.184, 17.789], [8.034, 3.778, 19.837], [1.652, 5.489, 19.35], [10.835, 7.147, 19.478], [4.469, 3.81, 23.468], [3.027, 7.308, 21.947], [5.618, 5.558, 23.034], [4.003, 0.276, 18.19], [9.329, 7.795, 16.049], [5.559, 7.101, 19.214], [10.865, 5.56, 23.05], [6.867, 5.559, 21.45], [6.909, 0.308, 23.416], [6.538, 2.159, 19.282], [2.07, 4.724, 15.368], [9.717, 7.311, 23.477], [4.664, 10.371, 15.584], [9.721, 0.317, 23.476], [2.537, 0.264, 19.781], [9.718, 3.809, 23.472], [5.616, 9.056, 23.04], [1.505, 8.854, 19.359], [1.617, 9.053, 21.465], [7.938, 8.974, 17.795], [11.058, 9.039, 15.756], [10.198, 0.342, 15.956], [1.66, 3.812, 23.415], [8.072, 7.416, 19.827], [7.436, 0.306, 15.868], [10.296, 8.664, 13.917], [4.145, 9.057, 21.653], [10.915, 3.942, 19.292], [5.748, 1.256, 13.523], [4.169, 7.465, 17.853], [9.396, 2.061, 21.653], [1.661, 0.31, 23.415], [8.282, 7.31, 21.943], [2.808, 3.829, 19.846], [4.469, 7.308, 23.467], [10.868, 9.06, 23.052], [6.787, 5.454, 19.376], [9.395, 9.062, 21.666], [4.141, 5.559, 21.651], [1.531, 2.197, 19.341], [1.624, 2.059, 21.459], [8.012, 5.754, 17.773], [7.984, 0.255, 19.691], [1.615, 5.563, 21.463], [4.148, 2.057, 21.658], [6.91, 3.815, 23.415], [8.943, 0.354, 17.535], [4.47, 0.306, 23.471], [6.677, 9.124, 19.393], [10.55, 9.174, 17.951], [10.123, 3.188, 15.404], [5.629, 3.937, 19.032], [8.283, 0.311, 21.948], [2.872, 7.339, 19.769], [9.394, 5.561, 21.662], [6.909, 7.305, 23.411], [9.302, 7.349, 18.068], [8.28, 3.812, 21.943], [5.728, 1.469, 15.684], [5.616, 2.058, 23.047], [7.793, 2.066, 17.679], [6.87, 2.065, 21.464], [5.353, 0.348, 19.714], [1.659, 7.311, 23.425], [6.87, 9.054, 21.458], [3.031, 3.808, 21.942], [3.032, 0.307, 21.944], [2.782, 9.044, 17.778], [2.824, 5.839, 17.599], [3.947, 10.191, 13.296], [2.544, 1.733, 17.64], [1.869, 2.201, 15.478], [4.186, 2.802, 15.248], [2.782, 1.772, 12.385], [9.347, 3.76, 17.687], [0.434, 10.518, 12.708], [4.413, 5.064, 14.783], [6.782, 8.668, 15.64], [1.894, -0.149, 14.558], [8.865, 1.692, 9.716], [6.455, 3.746, 13.789], [4.148, 5.869, 12.708], [10.365, 1.522, 18.475], [9.665, 6.772, 13.585], [5.282, 1.702, 17.607], [8.399, 3.448, 14.479]]}, "run_times": ["melt and quench of 2 cells with the learned potential PET-MAD, 64 runs (163 atoms): 2,840 to 6,545 s each on 4 vCPUs (AMD EPYC, Intel Xeon).", "r²SCAN relaxation, 112 runs (163 atoms): 130 to 1,193 s each on 16 vCPUs (AMD EPYC, Intel Xeon).", "HSE06 single point, 4 runs (163 atoms): 837 to 1,008 s each on 16 vCPUs (Intel Xeon)."]}